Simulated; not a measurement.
{"series": "Scattering at the faces of Rh (fcc), with one adsorbed Rh in the cell", "what_changes": "the face", "about": "These values are gathered from the members' own records, and the series may have further members that aren't given here. A pair of members is compared in the methods that have both. The methods disagree on it if two put it in opposite orders, each by more than any stated margin, and it's otherwise too close to tell if one is within that margin. Signs are counted likewise. A percentage is null where the mean size is within the margin. Agreement between methods doesn't show that they're right.", "quantities": [{"quantity": "the defect's cross-section, in Å²", "methods_and_checks": ["Plane-wave PAW DFT in the DFT code gave the probabilities with which the face reflects each Bloch state at the Fermi level of a half-infinite crystal into each other one. Boltzmann's equation then gave what that costs a current along the face, with the crystal's own band velocities and one mean free path for all states. Nothing is fitted. Structures were relaxed in r²SCAN (with rVV10 under a sheet), in cells about 1 nm wide, but for steps and ordered layers. A learned potential first relaxed any defects and roughness, and annealed or melted any cover that was laid at random, which may have ordered. All methods share those structures. Faces and their endings were chosen by their geometry, and not by their energies. drift_lost is 0 for a face that keeps every electron's velocity along it, and 1 for a diffuse one, and it passes 1 where electrons are turned back. One minus it is the specularity that gives a thick film the same resistivity under Fuchs' boundary condition on this crystal's own Fermi surface. That isn't the one that the free-electron formula would fit, nor the share that keeps its wavevector. The added resistivity times the thickness is for one such face on a film that is much thicker than the mean free path, and doesn't depend on that path. Both are means over the current's directions in the face, unless one is named. A point defect's cross-section is the rise in drift_lost over the flat bare face's, times the area for each defect. The atoms are frozen. Left out are roughness on scales beyond the cell, any conduction by surface states or by a covering layer itself, collisions while an electron lingers at the face, and a thin film's own quantised bands. This method missed its lab check. The main method differed from 14 measured rises in resistivity of thin single-crystal films, of 6 elemental metals, by a factor of 1.8 on average (all too low), with a guessed roughness or cover and the other face diffuse. In the one magnet it was over fourfold too low. It differed from 12 measured effects of covering or roughening a face by a factor of 2.0 on average, and on differences between one metal's covers did hardly better than predicting none. Nearly all of those measurements are from one laboratory. No compound has a firm check. Earlier calculations of scattering at faces missed too. For adsorbates in eight small cells, a cutoff of 570 eV, a thicker slab and a denser self-consistent mesh each moved drift_lost by at most 1.5%, four times the summed k-points by at most 3% (but one bare face's by 7%), and a deeper and finer relaxation by at most 6%. Cells 1.5 times as wide moved it by at most 3% for four rough faces and by +13% for an oxidised one, and raised four lone adsorbates' cross-sections by 0 to 23%. A smearing of 0.2 eV can itself change a face's reflections. Quantum wave packets, in tight-binding models fitted to DFT, were run on wide unrelaxed films 4 to 10 nm thick, with a lifetime of 15 fs. Their rise over the bulk's resistivity was the following multiple of this model's for the same finite film: 1.07 to 1.4 for rough Cu(111) and Cu(100), 1.4 to 1.6 for rough Rh(111), 1.6 to 2.4 for rough Mo(100), 0.8 to 0.9 for flat Cu(111), 1.2 to 1.3 for flat Rh(111), and 1.6 to 1.9 for flat Mo(100). On flat Cu(100) they gave a rise of 2 to 4%, where this model gives under 0.5%."], "members": [{"member": "Rh(111)", "note": "It has one in each 100 Å².", "r²SCAN": 17.9, "PBEsol": 18.2, "LAK": 18.0}, {"member": "Rh(100)", "note": "It has one in each 116 Å².", "r²SCAN": 19.1, "PBEsol": 20.1, "LAK": 18.5}], "agreement": {"margin": 1.5, "all methods": {"on_each_member's_sign": {"agree": 2, "disagree": 0}, "on_each_pair's_order": {"agree": 0, "disagree": 0, "too_close_to_tell": 1}}, "PBEsol against r²SCAN": {"on_each_member's_sign": {"agree": 2, "disagree": 0}, "on_each_pair's_order": {"agree": 0, "disagree": 0, "too_close_to_tell": 1}, "mean_difference": 0.65, "mean_absolute_difference_as_percent_of_the_mean_size": 3.5, "mean_absolute_difference_in_changes_between_members_as_percent_of_their_mean_size": null}, "LAK against r²SCAN": {"on_each_member's_sign": {"agree": 2, "disagree": 0}, "on_each_pair's_order": {"agree": 0, "disagree": 0, "too_close_to_tell": 1}, "mean_difference": -0.25, "mean_absolute_difference_as_percent_of_the_mean_size": 1.9, "mean_absolute_difference_in_changes_between_members_as_percent_of_their_mean_size": null}}}, {"quantity": "the rise in resistivity times thickness for one defect on each nm², in µΩ cm nm", "methods_and_checks": ["Plane-wave PAW DFT in the DFT code gave the probabilities with which the face reflects each Bloch state at the Fermi level of a half-infinite crystal into each other one. Boltzmann's equation then gave what that costs a current along the face, with the crystal's own band velocities and one mean free path for all states. Nothing is fitted. Structures were relaxed in r²SCAN (with rVV10 under a sheet), in cells about 1 nm wide, but for steps and ordered layers. A learned potential first relaxed any defects and roughness, and annealed or melted any cover that was laid at random, which may have ordered. All methods share those structures. Faces and their endings were chosen by their geometry, and not by their energies. drift_lost is 0 for a face that keeps every electron's velocity along it, and 1 for a diffuse one, and it passes 1 where electrons are turned back. One minus it is the specularity that gives a thick film the same resistivity under Fuchs' boundary condition on this crystal's own Fermi surface. That isn't the one that the free-electron formula would fit, nor the share that keeps its wavevector. The added resistivity times the thickness is for one such face on a film that is much thicker than the mean free path, and doesn't depend on that path. Both are means over the current's directions in the face, unless one is named. A point defect's cross-section is the rise in drift_lost over the flat bare face's, times the area for each defect. The atoms are frozen. Left out are roughness on scales beyond the cell, any conduction by surface states or by a covering layer itself, collisions while an electron lingers at the face, and a thin film's own quantised bands. This method missed its lab check. The main method differed from 14 measured rises in resistivity of thin single-crystal films, of 6 elemental metals, by a factor of 1.8 on average (all too low), with a guessed roughness or cover and the other face diffuse. In the one magnet it was over fourfold too low. It differed from 12 measured effects of covering or roughening a face by a factor of 2.0 on average, and on differences between one metal's covers did hardly better than predicting none. Nearly all of those measurements are from one laboratory. No compound has a firm check. Earlier calculations of scattering at faces missed too. For adsorbates in eight small cells, a cutoff of 570 eV, a thicker slab and a denser self-consistent mesh each moved drift_lost by at most 1.5%, four times the summed k-points by at most 3% (but one bare face's by 7%), and a deeper and finer relaxation by at most 6%. Cells 1.5 times as wide moved it by at most 3% for four rough faces and by +13% for an oxidised one, and raised four lone adsorbates' cross-sections by 0 to 23%. A smearing of 0.2 eV can itself change a face's reflections. Quantum wave packets, in tight-binding models fitted to DFT, were run on wide unrelaxed films 4 to 10 nm thick, with a lifetime of 15 fs. Their rise over the bulk's resistivity was the following multiple of this model's for the same finite film: 1.07 to 1.4 for rough Cu(111) and Cu(100), 1.4 to 1.6 for rough Rh(111), 1.6 to 2.4 for rough Mo(100), 0.8 to 0.9 for flat Cu(111), 1.2 to 1.3 for flat Rh(111), and 1.6 to 1.9 for flat Mo(100). On flat Cu(100) they gave a rise of 2 to 4%, where this model gives under 0.5%."], "members": [{"member": "Rh(111)", "note": "It has one in each 100 Å².", "r²SCAN": 0.93, "PBEsol": 0.95, "LAK": 0.93}, {"member": "Rh(100)", "note": "It has one in each 116 Å².", "r²SCAN": 1.27, "PBEsol": 1.35, "LAK": 1.22}], "agreement": {"margin": 0.2, "all methods": {"on_each_member's_sign": {"agree": 2, "disagree": 0}, "on_each_pair's_order": {"agree": 1, "disagree": 0}}, "PBEsol against r²SCAN": {"on_each_member's_sign": {"agree": 2, "disagree": 0}, "on_each_pair's_order": {"agree": 1, "disagree": 0}, "mean_difference": 0.05, "mean_absolute_difference_as_percent_of_the_mean_size": 4.5, "mean_absolute_difference_in_changes_between_members_as_percent_of_their_mean_size": 17.6}, "LAK against r²SCAN": {"on_each_member's_sign": {"agree": 2, "disagree": 0}, "on_each_pair's_order": {"agree": 1, "disagree": 0}, "mean_difference": -0.025, "mean_absolute_difference_as_percent_of_the_mean_size": 2.3, "mean_absolute_difference_in_changes_between_members_as_percent_of_their_mean_size": 14.7}}}]}